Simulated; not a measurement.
{"formula": "ZrGeTe4", "space_group": "Cmc2_1", "property": "point defect", "of": {"defect": "Br on Te's site", "site": ["Te", "4a", 0, 0.2217, 0.4233]}, "method": {"name": "DD-RSH-CAM supercell at one k-point, with the atoms held where r²SCAN+rVV10 left them after a search in PBEsol, and corrected for its size", "program": "VASP 6.6.1, with our DFT code for the band gap and the permittivities, and pydefect 0.10.1 for the correction", "known_error": "Seventeen donors' levels were 0.19 eV from measured ones on average, but the six deeper than 0.1 eV were 0.4 off and the worst 1.7."}, "notes": ["Charges from +3 to −1 were calculated, in a supercell of 48 atoms whose images lie 10.1 Å apart. There, at one mean-value k-point, away from Γ, VASP relaxed 18 defect structures with PBEsol, and then, with r²SCAN+rVV10, the best at each charge that the defect held. A relaxation stops, often at its first step in the second functional, once it is predicted to gain under 4 meV more in the first or 8 meV in the second, and that gain is counted. One that runs out of steps may have up to 50 meV left. The size correction (after Kumagai and Oba) uses a static permittivity of 11 to 21 by axis. Of three sites it is on the one that is lowest at a charge of +1, by 0.30 and 0.40 eV in PBEsol. Its other charges were started only there, and on another site its levels may differ. Of the four sites that Te has, only three were calculated.", "Only the nearest neighbours are listed, so longer bonds may be left out.", "A shallow level's depth isn't the hybrid's own, since the model takes its mass and permittivity from the study in r²SCAN."], "caution": "Some of these results are doubtful; see the notes after them.", "values": {"host_band_gap_eV": 0.68, "stable_charges": [1, 0], "further_charges_may_be_stable": true, "transition_levels": [{"charges": "+1/0", "above_valence_band_eV": 0.66, "below_conduction_band_eV": 0.02, "kind": "shallow donor"}]}, "structure": {"cell": {"a": 4.007, "b": 16.194, "c": 11.078}, "sites": [["Zr", "4a", 0, 0.1529, 0], ["Ge", "4a", 0, 0.2716, 0.1911], ["Te", "4a", 0, 0.1208, 0.7264], ["Te", "4a", 0, 0.2217, 0.4233], ["Te", "4a", 0, 0.3994, 0.6859], ["Te", "4a", 0, 0.4815, 0.4698]], "relaxed_in": "r²SCAN+rVV10", "starting_structure": "a measured one from the Crystallography Open Database"}, "ground_state": {"method": "r²SCAN+rVV10", "program": "our DFT code", "energy_above_hull_meV_per_atom": 0, "magnetic_order": "none"}, "notes_on_the_results": {"notes": ["VASP then ran DD-RSH-CAM on three of the defect's structures and on the perfect cell, with the atoms held. Those are the states that were stable in r²SCAN or might become so, and the hybrid hasn't tested any other charge. The valence-band top is the perfect cell's highest level, moved by r²SCAN's step from its k-point to the true top, and the gap of 0.7 eV is DD-RSH-CAM's by our DFT code. These values leave out spin–orbit coupling, which narrows the ground state's gap by 0.09 eV. DD-RSH-CAM's share of exact exchange falls from 100% at short range to 7% at long range, which is the inverse of the crystal's electronic permittivity, and is half way between at 0.4 Å. Where a band edge is made of d levels whose shell isn't full, DD-RSH-CAM's gap can be far too wide: by 1 to 3 eV in the monoxides from MnO to NiO (Liu et al., 2020, J. Phys.: Condens. Matter 32, 015502). In our tests it is 0.7 eV too wide in TiO₂, whose shell is empty, and in LiCoO₂, whose cobalt has no moment, it is 6.5 eV where HSE06 gives 4.2.", "A charge of −1 isn't counted, since its last carriers may belong to the host, and stay near the defect only in so small a cell. But it may be a real state of the defect.", "As the Fermi level rises through the gap, the defect's charge seems to go from +1 to 0, then −1. (+1/0) is shallow: no deeper state of its electron was found, and a hydrogen-like model with a calculated band mass of 0.39 free-electron masses binds it by roughly 0.021 eV. (0/−1) isn't settled, and came out 0.67 eV above the valence-band top and 0.01 eV below the conduction-band bottom.", "Counting from the valence-band top, the study from r²SCAN+rVV10's energies, in HSE06's gap of 0.7 eV, has (+1/0) shallow, about 0.021 eV from the conduction-band bottom by a hydrogen-like model.", "At a charge of +1, it has 1 Ge at 2.83 Å and 2 Zr at 2.84 Å, where Te had 1 Ge at 2.70 Å and 2 Zr at 2.98 Å, and lies 0.3 Å off the site. At a charge of −1, it has 2 Zr at 2.82 to 2.91 Å and 1 Ge at 2.99 Å, where Te had 1 Ge at 2.70 Å and 2 Zr at 2.98 Å, and lies 0.3 Å off the site.", "In DD-RSH-CAM some of the charge is in a band at a charge of 0, so that state is left out.", "These further numbers aren't settled. A state at a charge of 0 isn't counted, since some of the charge is in a band. If it is counted, then by DD-RSH-CAM's own states, at +1, 0 and −1, (+1/0) lies 0.02 eV inside the conduction band. The energy of so spread an electron depends on the cell. At its one k-point, the perfect crystal's lowest empty level lies 0.26 eV above the conduction-band bottom, and the electron gains up to 0.12 eV by exchange with itself.", "The remaining notes are on the crystal's structure and ground state.", "In r²SCAN+rVV10, a gap as narrow as this crystal's is often half the real one, or less."]}, "run_times": {"this_property": ["Our DFT code, r²SCAN DFPT permittivity and Born charges with their ground state (12 atoms, 120 k-points, further k-points of its own for the field's response): 2.6 min on 16 vCPUs (AMD EPYC).", "Our DFT code, RPA@r²SCAN dielectric matrix at one q-point with its ground state (12 atoms, 3 k-points, 1,499 empty bands, 150 eV screening cutoff): 69 s on 16 vCPUs (AMD EPYC).", "Our DFT code, DD-RSH-CAM single point (12 atoms, 81 k-points): 89 s on 32 vCPUs (AMD EPYC).", "Our DFT code, DD-RSH-CAM's screened stand-in single point with band energies (12 atoms, 81 k-points, bands at 4 k-points): 4.3 min on 32 vCPUs (AMD EPYC).", "Our DFT code, r²SCAN single point, 2 runs (12 atoms): 9 s (24 k-points) and 18 s (120 k-points) on 4 vCPUs (AMD EPYC).", "Our DFT code, r²SCAN single point with band energies (12 atoms, 81 k-points, bands at 100 k-points): 24 s on 16 vCPUs (AMD EPYC).", "Our DFT code, r²SCAN single point with band energies (12 atoms, 81 k-points, bands at 18 k-points): 30 s on 4 vCPUs (AMD EPYC).", "Our DFT code, HSE06 single point with band energies (12 atoms, 81 k-points, bands at 4 k-points): 2.9 min on 32 vCPUs (AMD EPYC).", "Our DFT code, r²SCAN single point with band energies (12 atoms, 81 k-points, bands at 4 k-points): 23 s on 4 vCPUs (AMD EPYC).", "Our DFT code, r²SCAN DFPT Γ-point phonons, permittivity and Born charges with their ground state (12 atoms, 120 k-points, further k-points of its own for the field's response): 3.2 min on 16 vCPUs (AMD EPYC).", "pydefect, finite-size charge corrections, 19 runs: 2 to 3 s each on 4 vCPUs, summing to 40 s.", "Its runs, timed or not, include those on the perfect crystal, and the semilocal search for the defect's structures."]}}